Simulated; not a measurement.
{"material": "amorphous Ti₅₁Al₂₆Nb₁₈Zr₅ oxide", "family": "optical oxide films and glasses", "design": {"base": "Ti", "second": "Al", "second_percent": 26, "third": "Zr", "third_percent": 5, "fourth": "Nb", "fourth_percent": 18}, "nominal_atomic_percent": {"Al": 8.78, "Nb": 6.08, "O": 66.22, "Ti": 17.23, "Zr": 1.69}, "method": "One cell of this glass, which learned potentials quenched from the melt and DFT then relaxed. One cell's values scatter about the glass's. Springs kept the hot anions from pairing. So fast a quench leaves more disorder than a real glass has, and the composition may really crystallise or unmix. VASP then calculated the cells in r²SCAN+rVV10 at one k-point, without spin. A cell counts as relaxed if no force is over 0.15 eV/Å. A learned potential proposes how the ions follow a strain or a field, and directions in which it slides are pinned. That can leave one cell's modulus a fifth too high. The moduli are Voigt's averages, an upper bound. Neighbours are counted within 1.32 times the cation's usual distance to its three nearest anions, and their means are over the cations. The mean bond length averages each kind of bond's median. The formation energy is from the elements' crystals and molecules, whose runs had their own cutoff and k-meshes, with no correction. The electrons' responses are plain r²SCAN's. The spectrum is of independent electrons on a finer mesh, with the empty bands raised by HSE06's shift. Tauc's line is fitted where α is 30,000 to 200,000 per cm, and no gap is given where it ends well below the cells' lowest transitions. The index is at 633 nm, from ε∞ in a finite field, with that spectrum's dispersion.", "check_against_measurements": {"summary": "Against measurements on dense films and bulk glasses of oxides and oxynitrides, this method's mean error, and its root-mean-square error in a change, were: density 1% low and 5% (45 cases); Young's modulus 18% low and 21% (29 cases); index 1% high and 3% (34 cases); dielectric constant κ 3% low and 37% (76 cases); Tauc gap 13% low and 23% (31 cases, and 1 with no value). Over amorphous materials of all sorts, they were 1% high and 2% for 50 bond lengths, and 1% high and 13% for 53 coordination numbers. No formation energy or thermal conductivity was compared.", "properties": {"density": {"bar": "met", "least_change_taken_as_resolved": "12%"}, "Young's modulus": {"bar": "missed, with an error in a change of 21% (23% among films), against a bar of 11% and 64% for predicting no change", "least_change_taken_as_resolved": "26%"}, "refractive index": {"bar": "missed, with an error in a change of 4.1% among films, against a bar of 3.5% and 19% for predicting no change", "least_change_taken_as_resolved": "7%"}, "dielectric constant κ": {"bar": "missed, with an error in a change of 37% (45% among films), against a bar of 15% and 90% for predicting no change", "least_change_taken_as_resolved": "57%"}, "Tauc gap": {"bar": "missed, with an error in a change of 23%, against a bar of 9% and 39% for predicting no change", "least_change_taken_as_resolved": "26%"}, "mean bond length": {"bar": "missed, with an error in a change of 2.7% among films, against a bar of 2% and 22% for predicting no change", "least_change_taken_as_resolved": "4%"}, "mean coordination number": {"bar": "missed, with an error in a change of 13% (15% among films), against a bar of 10% and 69% for predicting no change", "least_change_taken_as_resolved": "17%"}}}, "atoms_in_the_cell": {"Al": 8, "Nb": 6, "O": 65, "Ti": 17, "Zr": 2}, "density_g_per_cm3": 4.058, "youngs_modulus_gpa": 130.918, "mean_coordination": 5.545, "mean_bond_length_angstrom": 1.943, "formation_energy_ev_per_atom": -3.214, "static_dielectric_constant": 21.138, "refractive_index": 2.208, "tauc_gap_ev": 4.121, "bulk_modulus_gpa": 103.399, "shear_modulus_gpa": 50.784, "electronic_dielectric_constant": 4.633, "hse06_gap_between_levels_at_gamma_ev": 4.292, "failures": [], "structure_from_the_learned_potential": {"cubic_cell_side_angstrom": 10.491, "positions_angstrom": {"Al": [[1.613, 6.189, 7.778], [0.198, 2.474, 4.858], [1.469, 6.699, 0.264], [9.64, 8.108, 1.249], [8.419, 4.232, 4.118], [9.179, 10.285, 9.454], [4.134, 5.8, 6.87], [8.425, 1.718, 7.001]], "Nb": [[0.495, 9.748, 3.884], [4.82, 7.076, 9.853], [7.084, 0.938, 4.432], [2.668, 9.138, 7.073], [6.924, 1.615, 10.291], [3.145, 4.025, 9.942]], "O": [[2.738, 0.832, 3.25], [1.267, 9.566, 8.209], [6.723, 9.404, 5.497], [9.997, 3.974, 9.281], [7.884, 10.472, 0.219], [0.195, 6.696, 1.498], [4.116, 9.5, 5.519], [10.206, 4.059, 4.217], [8.478, 2.838, 0.289], [1.96, 5.25, 3.113], [8.689, 6.277, 9.624], [3.074, 0.203, 10.466], [7.829, 2.586, 3.973], [5.446, 7.3, 1.303], [5.177, 1.119, 4.061], [1.819, 10.181, 5.588], [9.76, 8.681, 10.104], [8.673, 5.443, 2.84], [3.693, 3.167, 8.332], [10.434, 1.032, 3.934], [9.725, 2.807, 6.401], [0.196, 3.445, 1.685], [9.878, 8.729, 5.047], [7.621, 5.173, 5.326], [1.744, 2.539, 10.049], [10.077, 9.378, 2.338], [4.003, 7.002, 3.808], [7.966, 7.75, 1.432], [3.45, 0.219, 7.975], [3.412, 4.799, 5.564], [6.066, 6.343, 8.821], [8.111, 4.573, 7.812], [5.377, 6.922, 6.202], [5.694, 1.096, 8.778], [2.555, 7.234, 6.667], [9.063, 9.35, 7.899], [1.986, 8.713, 3.168], [6.575, 7.72, 3.555], [7.369, 10.441, 2.96], [4.617, 9.52, 2.488], [6.808, 2.16, 6.439], [5.689, 5.182, 3.038], [1.747, 4.992, 0.174], [6.502, 3.336, 9.295], [4.08, 3.417, 2.937], [6.99, 5.037, 0.845], [0.911, 7.04, 9.149], [1.927, 2.396, 5.136], [5.491, 0.435, 0.639], [4.046, 2.81, 0.597], [8.038, 7.348, 7.027], [10.303, 6.183, 7.216], [2.936, 7.542, 0.684], [3.352, 5.787, 8.544], [8.55, 0.46, 5.784], [6.301, 2.457, 1.577], [4.138, 2.045, 6.23], [4.456, 5.209, 0.297], [3.904, 8.427, 8.635], [0.068, 0.794, 10.076], [8.396, 1.295, 8.67], [1.453, 4.426, 7.395], [5.476, 4.543, 7.064], [1.44, 1.772, 7.655], [5.818, 8.827, 9.971]], "Ti": [[9.504, 7.442, 8.619], [4.548, 10.185, 9.439], [10.45, 2.657, 0.065], [8.449, 9.014, 6.189], [3.478, 8.092, 2.401], [9.968, 4.383, 7.5], [1.795, 0.714, 9.144], [5.372, 8.193, 4.9], [7.004, 5.779, 6.837], [2.478, 2.943, 6.811], [5.42, 4.062, 1.531], [5.446, 2.716, 7.491], [3.346, 0.793, 4.946], [7.958, 4.457, 9.822], [3.683, 5.033, 3.807], [7.053, 6.347, 2.363], [0.26, 4.991, 2.579]], "Zr": [[4.289, 1.34, 2.103], [6.477, 9.172, 1.474]]}}, "structure_relaxed_by_dft": {"cubic_cell_side_angstrom": 10.475, "positions_angstrom": {"Al": [[1.61, 6.175, 7.764], [0.198, 2.485, 4.841], [1.464, 6.706, 0.253], [9.625, 8.103, 1.253], [8.403, 4.235, 4.098], [9.173, 10.281, 9.44], [4.114, 5.817, 6.844], [8.406, 1.732, 6.991]], "Nb": [[0.514, 9.745, 3.883], [4.819, 7.05, 9.851], [7.058, 0.949, 4.427], [2.661, 9.112, 7.077], [6.913, 1.602, 10.281], [3.122, 4.027, 9.908]], "O": [[2.685, 0.791, 3.243], [1.259, 9.552, 8.188], [6.7, 9.401, 5.49], [9.985, 3.976, 9.26], [7.885, 10.461, 0.232], [0.2, 6.699, 1.491], [4.105, 9.478, 5.515], [10.191, 4.072, 4.207], [8.452, 2.865, 0.279], [1.981, 5.253, 3.091], [8.704, 6.262, 9.613], [3.083, 0.21, 0.003], [7.805, 2.594, 3.969], [5.439, 7.265, 1.313], [5.15, 1.104, 4.034], [1.82, 10.166, 5.592], [9.753, 8.677, 10.092], [8.653, 5.427, 2.807], [3.698, 3.139, 8.313], [10.406, 1.034, 3.949], [9.715, 2.811, 6.387], [0.199, 3.459, 1.677], [9.871, 8.734, 5.05], [7.607, 5.179, 5.304], [1.741, 2.539, 10.027], [10.078, 9.366, 2.339], [4.014, 6.967, 3.83], [7.957, 7.729, 1.428], [3.446, 0.209, 7.976], [3.405, 4.765, 5.569], [6.087, 6.308, 8.841], [8.092, 4.566, 7.787], [5.383, 6.924, 6.205], [5.689, 1.072, 8.775], [2.583, 7.19, 6.653], [9.058, 9.342, 7.889], [1.991, 8.651, 3.193], [6.566, 7.726, 3.539], [7.367, 10.419, 2.965], [4.593, 9.478, 2.493], [6.78, 2.148, 6.43], [5.669, 5.145, 3.04], [1.729, 4.999, 0.151], [6.47, 3.33, 9.259], [4.053, 3.378, 2.934], [6.95, 5.039, 0.829], [0.926, 7.056, 9.119], [1.929, 2.423, 5.101], [5.491, 0.427, 0.656], [4.044, 2.8, 0.581], [8.031, 7.349, 7.023], [10.293, 6.184, 7.193], [2.941, 7.517, 0.677], [3.367, 5.768, 8.54], [8.531, 0.471, 5.779], [6.307, 2.457, 1.561], [4.122, 2.013, 6.233], [4.429, 5.192, 0.312], [3.902, 8.403, 8.636], [0.074, 0.805, 10.046], [8.382, 1.299, 8.658], [1.456, 4.414, 7.424], [5.466, 4.552, 7.051], [1.461, 1.759, 7.622], [5.825, 8.803, 9.971]], "Ti": [[9.5, 7.452, 8.595], [4.549, 10.15, 9.443], [10.413, 2.661, 0.063], [8.43, 9.019, 6.172], [3.469, 8.039, 2.409], [9.951, 4.386, 7.486], [1.817, 0.742, 9.122], [5.356, 8.191, 4.882], [6.99, 5.784, 6.824], [2.494, 2.948, 6.767], [5.391, 4.032, 1.53], [5.46, 2.736, 7.524], [3.349, 0.783, 4.939], [7.925, 4.489, 9.803], [3.681, 5.0, 3.805], [7.026, 6.331, 2.352], [0.263, 5.006, 2.57]], "Zr": [[4.217, 1.321, 2.073], [6.474, 9.156, 1.501]]}}, "run_times": ["melt and quench on the learned potential PET-MAD-S 1.6 (with VASP's single points, to correct its pressure), 6 runs (98 to 100 atoms): 4,086 to 12,830 s each on 4 vCPUs (AMD EPYC, Intel Xeon).", "r²SCAN+rVV10 relaxation in VASP, 6 runs (98 to 100 atoms): 491 to 3,725 s each on 16 vCPUs (AMD EPYC, Intel Xeon).", "r²SCAN response to a field in VASP, 4 runs (98 to 100 atoms): 1,771 to 2,126 s each on 16 vCPUs (AMD EPYC).", "r²SCAN+rVV10 force constants in VASP, 4 runs (98 to 100 atoms): 604 to 1,047 s each on 16 vCPUs (AMD EPYC, Intel Xeon).", "r²SCAN+rVV10 elastic constants in VASP, 6 runs (98 to 100 atoms): 1,105 to 2,037 s each on 16 vCPUs (AMD EPYC, Intel Xeon).", "HSE06 levels in VASP, 4 runs (98 to 100 atoms): 205 to 378 s each on 16 vCPUs (AMD EPYC, Intel Xeon).", "r²SCAN optical spectrum in VASP, 4 runs (98 to 100 atoms): 880 to 1,066 s each on 16 vCPUs (AMD EPYC)."]}